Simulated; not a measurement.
{"series": "Responses to fields and strains: ZrO2 with 2 X on cation sites and 1 anion vacancy, in a cell of 32 formula units, as a (111) film at +1% strain", "what_changes": "the element X", "about": "These values are gathered from the members' own records, and the series may have further members that aren't given here. A pair of members is compared in the methods that have both. The methods disagree on it if two put it in opposite orders, each by more than any stated margin, and it's otherwise too close to tell if one is within that margin. Signs are counted likewise. A percentage is null where the mean size is within the margin. Agreement between methods doesn't show that they're right.", "quantities": [{"quantity": "the polar phase's static permittivity normal to the film", "methods_and_checks": ["DFT, for one domain at 0 K, from structures that the learned potential PET-MAD proposed. Each functional has its own relaxations. Against measurements, the static permittivity of stress-free cells in r²SCAN+rVV10 had errors of −31 to +145% (8 values) in HfO2 and its alloys and −11 to +27% (6 values) in ZrO2 and its alloys."], "members": [{"member": "Al", "r²SCAN+rVV10": 30.7, "r²SCAN": 30.9, "PBEsol": 32.7, "LDA": 32.1}, {"member": "Y", "r²SCAN+rVV10": 26.1, "r²SCAN": 26.8, "PBEsol": 27.5, "LDA": 26.3}, {"member": "La", "r²SCAN+rVV10": 27.3, "r²SCAN": 28.2, "PBEsol": 28.7, "LDA": 27.2}, {"member": "Gd", "r²SCAN+rVV10": 27.3, "r²SCAN": 27.8, "PBEsol": 28.3, "LDA": 29.1}, {"member": "Ga", "r²SCAN+rVV10": 29.7, "r²SCAN": 30.4, "PBEsol": 30.3, "LDA": 30.1}, {"member": "Sc", "r²SCAN+rVV10": 25.3, "r²SCAN": 26.1, "PBEsol": 26.7, "LDA": 25.2}], "agreement": {"margin": 0.3, "all methods": {"on_each_member's_sign": {"agree": 6, "disagree": 0}, "on_each_pair's_order": {"agree": 14, "disagree": 1}}, "r²SCAN against r²SCAN+rVV10": {"on_each_member's_sign": {"agree": 6, "disagree": 0}, "on_each_pair's_order": {"agree": 14, "disagree": 0, "too_close_to_tell": 1}, "mean_difference": 0.633, "mean_absolute_difference_as_percent_of_the_mean_size": 2.3, "mean_absolute_difference_in_changes_between_members_as_percent_of_their_mean_size": 11.6}, "PBEsol against r²SCAN+rVV10": {"on_each_member's_sign": {"agree": 6, "disagree": 0}, "on_each_pair's_order": {"agree": 14, "disagree": 0, "too_close_to_tell": 1}, "mean_difference": 1.3, "mean_absolute_difference_as_percent_of_the_mean_size": 4.7, "mean_absolute_difference_in_changes_between_members_as_percent_of_their_mean_size": 21.7}, "LDA against r²SCAN+rVV10": {"on_each_member's_sign": {"agree": 6, "disagree": 0}, "on_each_pair's_order": {"agree": 14, "disagree": 0, "too_close_to_tell": 1}, "mean_difference": 0.6, "mean_absolute_difference_as_percent_of_the_mean_size": 2.4, "mean_absolute_difference_in_changes_between_members_as_percent_of_their_mean_size": 37.6}}}, {"quantity": "the polar phase's e33, in C/m²", "methods_and_checks": ["DFT, for one domain at 0 K, from structures that the learned potential PET-MAD proposed. Each functional has its own relaxations. Signs are for an axis along the polarisation, as counted from the fluorite structure. This quantity wasn't checked against measurements in HfO2 or ZrO2."], "members": [{"member": "Al", "r²SCAN+rVV10": -1.21, "r²SCAN": -1.1, "PBEsol": -1.24, "LDA": -1.49}, {"member": "Y", "r²SCAN+rVV10": -1.33, "r²SCAN": -1.19, "PBEsol": -1.21, "LDA": -1.36}, {"member": "La", "r²SCAN+rVV10": -1.55, "r²SCAN": -1.44, "PBEsol": -1.46, "LDA": -1.64}, {"member": "Gd", "r²SCAN+rVV10": -0.86, "r²SCAN": -0.74, "PBEsol": -0.79, "LDA": -0.64}, {"member": "Ga", "r²SCAN+rVV10": -1.21, "r²SCAN": -1.11, "PBEsol": -1.18, "LDA": -1.24}, {"member": "Sc", "r²SCAN+rVV10": -1.26, "r²SCAN": -1.15, "PBEsol": -1.19, "LDA": -1.34}], "agreement": {"margin": 0.015, "all methods": {"on_each_member's_sign": {"agree": 6, "disagree": 0}, "on_each_pair's_order": {"agree": 11, "disagree": 2, "too_close_to_tell": 2}}, "r²SCAN against r²SCAN+rVV10": {"on_each_member's_sign": {"agree": 6, "disagree": 0}, "on_each_pair's_order": {"agree": 14, "disagree": 0, "too_close_to_tell": 1}, "mean_difference": 0.115, "mean_absolute_difference_as_percent_of_the_mean_size": 9.3, "mean_absolute_difference_in_changes_between_members_as_percent_of_their_mean_size": 6.0}, "PBEsol against r²SCAN+rVV10": {"on_each_member's_sign": {"agree": 6, "disagree": 0}, "on_each_pair's_order": {"agree": 11, "disagree": 2, "too_close_to_tell": 2}, "mean_difference": 0.0583, "mean_absolute_difference_as_percent_of_the_mean_size": 5.5, "mean_absolute_difference_in_changes_between_members_as_percent_of_their_mean_size": 24.1}, "LDA against r²SCAN+rVV10": {"on_each_member's_sign": {"agree": 6, "disagree": 0}, "on_each_pair's_order": {"agree": 12, "disagree": 2, "too_close_to_tell": 1}, "mean_difference": -0.0483, "mean_absolute_difference_as_percent_of_the_mean_size": 9.8, "mean_absolute_difference_in_changes_between_members_as_percent_of_their_mean_size": 70.7}}}, {"quantity": "the polar phase's d33 with its plane clamped, in pm/V", "methods_and_checks": ["DFT, for one domain at 0 K, from structures that the learned potential PET-MAD proposed. Each functional has its own relaxations. Signs are for an axis along the polarisation, as counted from the fluorite structure. This quantity wasn't checked against measurements in HfO2 or ZrO2."], "members": [{"member": "Al", "r²SCAN+rVV10": -0.7, "r²SCAN": -0.41, "PBEsol": -0.88, "LDA": -0.31}, {"member": "Y", "r²SCAN+rVV10": -0.64, "r²SCAN": -0.68, "PBEsol": -0.25, "LDA": 0.37}, {"member": "La", "r²SCAN+rVV10": -2.6, "r²SCAN": -2.64, "PBEsol": -1.95, "LDA": -1.33}, {"member": "Gd", "r²SCAN+rVV10": 0.25, "r²SCAN": 0.06, "PBEsol": 0.45, "LDA": 2.51}, {"member": "Ga", "r²SCAN+rVV10": -1.03, "r²SCAN": -1.38, "PBEsol": -0.97, "LDA": 0.27}, {"member": "Sc", "r²SCAN+rVV10": -0.56, "r²SCAN": -0.6, "PBEsol": -0.35, "LDA": -0.01}], "agreement": {"margin": 0.05, "all methods": {"on_each_member's_sign": {"agree": 3, "disagree": 2, "too_close_to_tell": 1}, "on_each_pair's_order": {"agree": 10, "disagree": 5}}, "r²SCAN against r²SCAN+rVV10": {"on_each_member's_sign": {"agree": 6, "disagree": 0}, "on_each_pair's_order": {"agree": 13, "disagree": 2}, "mean_difference": -0.0617, "mean_absolute_difference_as_percent_of_the_mean_size": 16.4, "mean_absolute_difference_in_changes_between_members_as_percent_of_their_mean_size": 23.2}, "PBEsol against r²SCAN+rVV10": {"on_each_member's_sign": {"agree": 6, "disagree": 0}, "on_each_pair's_order": {"agree": 14, "disagree": 1}, "mean_difference": 0.222, "mean_absolute_difference_as_percent_of_the_mean_size": 29.2, "mean_absolute_difference_in_changes_between_members_as_percent_of_their_mean_size": 32.8}, "LDA against r²SCAN+rVV10": {"on_each_member's_sign": {"agree": 3, "disagree": 2, "too_close_to_tell": 1}, "on_each_pair's_order": {"agree": 12, "disagree": 3}, "mean_difference": 1.13, "mean_absolute_difference_as_percent_of_the_mean_size": 117.3, "mean_absolute_difference_in_changes_between_members_as_percent_of_their_mean_size": 75.4}}}, {"quantity": "the tetragonal phase's static permittivity normal to the film, with its fourfold axis at about 55° to the film's normal", "methods_and_checks": ["DFT, for one domain at 0 K, from structures that the learned potential PET-MAD proposed. Each functional has its own relaxations. Against measurements, the static permittivity of stress-free cells in r²SCAN+rVV10 had errors of −31 to +145% (8 values) in HfO2 and its alloys and −11 to +27% (6 values) in ZrO2 and its alloys."], "members": [{"member": "Al", "note": "In r²SCAN and PBEsol the tetragonal cell has distorted with the cell's own period, and only 69 to 76% of the Hf and Zr that could have eight bonds keep them. That can halve its permittivity. The other methods are in a less distorted form.", "r²SCAN+rVV10": 38.0, "r²SCAN": 43.8, "PBEsol": 38.8, "LDA": 40.2}, {"member": "Y", "note": "In r²SCAN the tetragonal cell has distorted with the cell's own period, and only 61% of the Hf and Zr that could have eight bonds keep them. That can halve its permittivity. The other methods are in a less distorted form.", "r²SCAN+rVV10": 32.2, "r²SCAN": 32.7, "PBEsol": 33.3, "LDA": 30.5}, {"member": "La", "note": "In r²SCAN and PBEsol the tetragonal cell has distorted with the cell's own period, and only 46 to 76% of the Hf and Zr that could have eight bonds keep them. That can halve its permittivity.", "r²SCAN+rVV10": 37.3, "r²SCAN": 32.3, "PBEsol": 41.7, "LDA": 34.1}, {"member": "Gd", "note": "In r²SCAN the tetragonal cell has distorted with the cell's own period, and only 57% of the Hf and Zr that could have eight bonds keep them. That can halve its permittivity. The other methods are in a less distorted form.", "r²SCAN+rVV10": 32.4, "r²SCAN": 32.1, "PBEsol": 33.6, "LDA": 30.7}, {"member": "Ga", "r²SCAN+rVV10": 35.9, "r²SCAN": 38.1, "PBEsol": 38.2, "LDA": 33.4}, {"member": "Sc", "r²SCAN+rVV10": 35.0, "r²SCAN": 36.9, "PBEsol": 37.0, "LDA": 32.4}], "agreement": {"margin": 0.4, "all methods": {"on_each_member's_sign": {"agree": 6, "disagree": 0}, "on_each_pair's_order": {"agree": 9, "disagree": 3, "too_close_to_tell": 3}}, "r²SCAN against r²SCAN+rVV10": {"on_each_member's_sign": {"agree": 6, "disagree": 0}, "on_each_pair's_order": {"agree": 10, "disagree": 2, "too_close_to_tell": 3}, "mean_difference": 0.85, "mean_absolute_difference_as_percent_of_the_mean_size": 7.4, "mean_absolute_difference_in_changes_between_members_as_percent_of_their_mean_size": 141.0}, "PBEsol against r²SCAN+rVV10": {"on_each_member's_sign": {"agree": 6, "disagree": 0}, "on_each_pair's_order": {"agree": 13, "disagree": 1, "too_close_to_tell": 1}, "mean_difference": 1.97, "mean_absolute_difference_as_percent_of_the_mean_size": 5.6, "mean_absolute_difference_in_changes_between_members_as_percent_of_their_mean_size": 50.2}, "LDA against r²SCAN+rVV10": {"on_each_member's_sign": {"agree": 6, "disagree": 0}, "on_each_pair's_order": {"agree": 14, "disagree": 0, "too_close_to_tell": 1}, "mean_difference": -1.58, "mean_absolute_difference_as_percent_of_the_mean_size": 6.6, "mean_absolute_difference_in_changes_between_members_as_percent_of_their_mean_size": 68.4}}}, {"quantity": "the monoclinic phase's static permittivity normal to the film, with its long axis (when stress-free) at about 55° to the film's normal, its twofold axis at about 55° to the film's normal and the normal within its obtuse angle", "methods_and_checks": ["DFT, for one domain at 0 K, from structures that the learned potential PET-MAD proposed. Each functional has its own relaxations. Against measurements, the static permittivity of stress-free cells in r²SCAN+rVV10 had errors of −31 to +145% (8 values) in HfO2 and its alloys and −11 to +27% (6 values) in ZrO2 and its alloys."], "members": [{"member": "Y", "r²SCAN+rVV10": 21.8, "r²SCAN": 22.2, "PBEsol": 22.5, "LDA": 21.1}, {"member": "La", "r²SCAN+rVV10": 23.3, "r²SCAN": 23.6, "PBEsol": 23.8, "LDA": 22.3}, {"member": "Gd", "r²SCAN+rVV10": 22.1, "r²SCAN": 22.4, "PBEsol": 22.7, "LDA": 21.3}, {"member": "Ga", "r²SCAN+rVV10": 23.1, "r²SCAN": 24.5, "PBEsol": 23.9, "LDA": 22.0}, {"member": "Sc", "r²SCAN+rVV10": 22.2, "r²SCAN": 22.6, "PBEsol": 22.9, "LDA": 21.5}], "agreement": {"margin": 0.2, "all methods": {"on_each_member's_sign": {"agree": 5, "disagree": 0}, "on_each_pair's_order": {"agree": 7, "disagree": 1, "too_close_to_tell": 2}}, "r²SCAN against r²SCAN+rVV10": {"on_each_member's_sign": {"agree": 5, "disagree": 0}, "on_each_pair's_order": {"agree": 7, "disagree": 0, "too_close_to_tell": 3}, "mean_difference": 0.56, "mean_absolute_difference_as_percent_of_the_mean_size": 2.5, "mean_absolute_difference_in_changes_between_members_as_percent_of_their_mean_size": 57.5}, "PBEsol against r²SCAN+rVV10": {"on_each_member's_sign": {"agree": 5, "disagree": 0}, "on_each_pair's_order": {"agree": 7, "disagree": 0, "too_close_to_tell": 3}, "mean_difference": 0.66, "mean_absolute_difference_as_percent_of_the_mean_size": 2.9, "mean_absolute_difference_in_changes_between_members_as_percent_of_their_mean_size": 17.5}, "LDA against r²SCAN+rVV10": {"on_each_member's_sign": {"agree": 5, "disagree": 0}, "on_each_pair's_order": {"agree": 7, "disagree": 0, "too_close_to_tell": 3}, "mean_difference": -0.86, "mean_absolute_difference_as_percent_of_the_mean_size": 3.8, "mean_absolute_difference_in_changes_between_members_as_percent_of_their_mean_size": 27.5}}}]}